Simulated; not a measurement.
{"series": "H₂ splitting across the bonds of amorphous Si₂N₂O", "what_changes": "the bond", "about": "These values are gathered from the members' own records, and the series may have further members that aren't given here. A pair of members is compared in the methods that have both. The methods disagree on it if two put it in opposite orders, each by more than any stated margin, and it's otherwise too close to tell if one is within that margin. Signs are counted likewise. A percentage is null where the mean size is within the margin. Agreement between methods doesn't show that they're right.", "quantities": [{"quantity": "the lowest top over the free gas, in eV", "methods_and_checks": ["Plane-wave PAW DFT in VASP 6.6.1, at Γ, in periodic amorphous cells with no surface, which a learned potential quenched or annealed and DFT relaxed. The learned potential PET-MAD searched the bonds, and r²SCAN+rVV10 repeated a few. The other methods are single points at its structures. A molecule H–Y splits across a bond M–X, to give M–Y and X–H. It reacts, with no second one to help it, and energies have no zero-point term. A top is a path's highest saddle, and its barrier counts from the lowest minimum found before it, inside the film. A lowest value is among the few bonds that DFT repeated, and a typical one is a mean over about three near the potential's median. Energies over the free gas include the strain of making room in a cell of fixed volume, which a surface would spare, and which can outweigh the bonds' own energies in a dense film or for a large molecule. At a metal, Y usually ends among several cations, of which M is only one and needn't be the nearest, so a film's different bonds can give much the same products. In a silicate X may have no second Si, so that the reaction there cuts no bridge between two Si. These reactions missed our thin check against measurements: the lowest energies of reaction were about 1.1 eV (530%) too low, the measured ones lay between our lowest and typical ones, and one of three orders was wrong. In small molecules all four functionals put such tops about 0.2 eV (15%) under CCSD(T)'s, so their agreement doesn't bound the error. A typical value is also unsure by about 0.2 eV (11 to 27%), from the choice of bonds. In films with a metal, a harder search moved values by up to 0.4 eV (about half their size), and a large molecule's typical ones by far more."], "members": [{"member": "Si–N", "r²SCAN+rVV10": 1.08, "r²SCAN": 1.18, "rev-vdW-DF2": 1.21, "PBE0-D3(BJ)": 0.97}, {"member": "Si–O", "note": "M and X stay bonded.", "r²SCAN+rVV10": 1.57, "r²SCAN": 1.7, "rev-vdW-DF2": 1.58, "PBE0-D3(BJ)": 1.52}], "agreement": {"margin": 0.1, "all methods": {"on_each_member's_sign": {"agree": 2, "disagree": 0}, "on_each_pair's_order": {"agree": 1, "disagree": 0}}, "r²SCAN against r²SCAN+rVV10": {"on_each_member's_sign": {"agree": 2, "disagree": 0}, "on_each_pair's_order": {"agree": 1, "disagree": 0}, "mean_difference": 0.115, "mean_absolute_difference_as_percent_of_the_mean_size": 8.7, "mean_absolute_difference_in_changes_between_members_as_percent_of_their_mean_size": 6.1}, "rev-vdW-DF2 against r²SCAN+rVV10": {"on_each_member's_sign": {"agree": 2, "disagree": 0}, "on_each_pair's_order": {"agree": 1, "disagree": 0}, "mean_difference": 0.07, "mean_absolute_difference_as_percent_of_the_mean_size": 5.3, "mean_absolute_difference_in_changes_between_members_as_percent_of_their_mean_size": 24.5}, "PBE0-D3(BJ) against r²SCAN+rVV10": {"on_each_member's_sign": {"agree": 2, "disagree": 0}, "on_each_pair's_order": {"agree": 1, "disagree": 0}, "mean_difference": -0.08, "mean_absolute_difference_as_percent_of_the_mean_size": 6.0, "mean_absolute_difference_in_changes_between_members_as_percent_of_their_mean_size": 12.2}}}, {"quantity": "the barrier at the bond with the lowest top, in eV", "methods_and_checks": ["Plane-wave PAW DFT in VASP 6.6.1, at Γ, in periodic amorphous cells with no surface, which a learned potential quenched or annealed and DFT relaxed. The learned potential PET-MAD searched the bonds, and r²SCAN+rVV10 repeated a few. The other methods are single points at its structures. A molecule H–Y splits across a bond M–X, to give M–Y and X–H. It reacts, with no second one to help it, and energies have no zero-point term. A top is a path's highest saddle, and its barrier counts from the lowest minimum found before it, inside the film. A lowest value is among the few bonds that DFT repeated, and a typical one is a mean over about three near the potential's median. Energies over the free gas include the strain of making room in a cell of fixed volume, which a surface would spare, and which can outweigh the bonds' own energies in a dense film or for a large molecule. At a metal, Y usually ends among several cations, of which M is only one and needn't be the nearest, so a film's different bonds can give much the same products. In a silicate X may have no second Si, so that the reaction there cuts no bridge between two Si. These reactions missed our thin check against measurements: the lowest energies of reaction were about 1.1 eV (530%) too low, the measured ones lay between our lowest and typical ones, and one of three orders was wrong. In small molecules all four functionals put such tops about 0.2 eV (15%) under CCSD(T)'s, so their agreement doesn't bound the error. A typical value is also unsure by about 0.2 eV (11 to 27%), from the choice of bonds. In films with a metal, a harder search moved values by up to 0.4 eV (about half their size), and a large molecule's typical ones by far more."], "members": [{"member": "Si–N", "r²SCAN+rVV10": 0.55, "r²SCAN": 0.54, "rev-vdW-DF2": 0.62, "PBE0-D3(BJ)": 0.54}, {"member": "Si–O", "note": "M and X stay bonded.", "r²SCAN+rVV10": 1.69, "r²SCAN": 1.69, "rev-vdW-DF2": 1.69, "PBE0-D3(BJ)": 1.66}], "agreement": {"margin": 0.1, "all methods": {"on_each_member's_sign": {"agree": 2, "disagree": 0}, "on_each_pair's_order": {"agree": 1, "disagree": 0}}, "r²SCAN against r²SCAN+rVV10": {"on_each_member's_sign": {"agree": 2, "disagree": 0}, "on_each_pair's_order": {"agree": 1, "disagree": 0}, "mean_difference": -0.005, "mean_absolute_difference_as_percent_of_the_mean_size": 0.4, "mean_absolute_difference_in_changes_between_members_as_percent_of_their_mean_size": 0.9}, "rev-vdW-DF2 against r²SCAN+rVV10": {"on_each_member's_sign": {"agree": 2, "disagree": 0}, "on_each_pair's_order": {"agree": 1, "disagree": 0}, "mean_difference": 0.035, "mean_absolute_difference_as_percent_of_the_mean_size": 3.1, "mean_absolute_difference_in_changes_between_members_as_percent_of_their_mean_size": 6.1}, "PBE0-D3(BJ) against r²SCAN+rVV10": {"on_each_member's_sign": {"agree": 2, "disagree": 0}, "on_each_pair's_order": {"agree": 1, "disagree": 0}, "mean_difference": -0.02, "mean_absolute_difference_as_percent_of_the_mean_size": 1.8, "mean_absolute_difference_in_changes_between_members_as_percent_of_their_mean_size": 1.8}}}, {"quantity": "the lowest energy of reaction, in eV", "methods_and_checks": ["Plane-wave PAW DFT in VASP 6.6.1, at Γ, in periodic amorphous cells with no surface, which a learned potential quenched or annealed and DFT relaxed. The learned potential PET-MAD searched the bonds, and r²SCAN+rVV10 repeated a few. The other methods are single points at its structures. A molecule H–Y splits across a bond M–X, to give M–Y and X–H. It reacts, with no second one to help it, and energies have no zero-point term. A top is a path's highest saddle, and its barrier counts from the lowest minimum found before it, inside the film. A lowest value is among the few bonds that DFT repeated, and a typical one is a mean over about three near the potential's median. Energies over the free gas include the strain of making room in a cell of fixed volume, which a surface would spare, and which can outweigh the bonds' own energies in a dense film or for a large molecule. At a metal, Y usually ends among several cations, of which M is only one and needn't be the nearest, so a film's different bonds can give much the same products. In a silicate X may have no second Si, so that the reaction there cuts no bridge between two Si. These reactions missed our thin check against measurements: the lowest energies of reaction were about 1.1 eV (530%) too low, the measured ones lay between our lowest and typical ones, and one of three orders was wrong. In small molecules all four functionals put such tops about 0.2 eV (15%) under CCSD(T)'s, so their agreement doesn't bound the error. A typical value is also unsure by about 0.2 eV (11 to 27%), from the choice of bonds. In films with a metal, a harder search moved values by up to 0.4 eV (about half their size), and a large molecule's typical ones by far more."], "members": [{"member": "Si–N", "r²SCAN+rVV10": -0.72, "r²SCAN": -0.65, "rev-vdW-DF2": -0.43, "PBE0-D3(BJ)": -0.94}, {"member": "Si–O", "r²SCAN+rVV10": -0.08, "r²SCAN": 0.04, "rev-vdW-DF2": 0.0, "PBE0-D3(BJ)": -0.23}], "agreement": {"margin": 0.1, "all methods": {"on_each_member's_sign": {"agree": 1, "disagree": 0, "too_close_to_tell": 1}, "on_each_pair's_order": {"agree": 1, "disagree": 0}}, "r²SCAN against r²SCAN+rVV10": {"on_each_member's_sign": {"agree": 1, "disagree": 0, "too_close_to_tell": 1}, "on_each_pair's_order": {"agree": 1, "disagree": 0}, "mean_difference": 0.095, "mean_absolute_difference_as_percent_of_the_mean_size": 23.7, "mean_absolute_difference_in_changes_between_members_as_percent_of_their_mean_size": 7.8}, "rev-vdW-DF2 against r²SCAN+rVV10": {"on_each_member's_sign": {"agree": 1, "disagree": 0, "too_close_to_tell": 1}, "on_each_pair's_order": {"agree": 1, "disagree": 0}, "mean_difference": 0.185, "mean_absolute_difference_as_percent_of_the_mean_size": 46.3, "mean_absolute_difference_in_changes_between_members_as_percent_of_their_mean_size": 32.8}, "PBE0-D3(BJ) against r²SCAN+rVV10": {"on_each_member's_sign": {"agree": 1, "disagree": 0, "too_close_to_tell": 1}, "on_each_pair's_order": {"agree": 1, "disagree": 0}, "mean_difference": -0.185, "mean_absolute_difference_as_percent_of_the_mean_size": 46.3, "mean_absolute_difference_in_changes_between_members_as_percent_of_their_mean_size": 10.9}}}, {"quantity": "a typical top over the free gas, in eV", "methods_and_checks": ["Plane-wave PAW DFT in VASP 6.6.1, at Γ, in periodic amorphous cells with no surface, which a learned potential quenched or annealed and DFT relaxed. The learned potential PET-MAD searched the bonds, and r²SCAN+rVV10 repeated a few. The other methods are single points at its structures. A molecule H–Y splits across a bond M–X, to give M–Y and X–H. It reacts, with no second one to help it, and energies have no zero-point term. A top is a path's highest saddle, and its barrier counts from the lowest minimum found before it, inside the film. A lowest value is among the few bonds that DFT repeated, and a typical one is a mean over about three near the potential's median. Energies over the free gas include the strain of making room in a cell of fixed volume, which a surface would spare, and which can outweigh the bonds' own energies in a dense film or for a large molecule. At a metal, Y usually ends among several cations, of which M is only one and needn't be the nearest, so a film's different bonds can give much the same products. In a silicate X may have no second Si, so that the reaction there cuts no bridge between two Si. These reactions missed our thin check against measurements: the lowest energies of reaction were about 1.1 eV (530%) too low, the measured ones lay between our lowest and typical ones, and one of three orders was wrong. In small molecules all four functionals put such tops about 0.2 eV (15%) under CCSD(T)'s, so their agreement doesn't bound the error. A typical value is also unsure by about 0.2 eV (11 to 27%), from the choice of bonds. In films with a metal, a harder search moved values by up to 0.4 eV (about half their size), and a large molecule's typical ones by far more."], "members": [{"member": "Si–N", "note": "It's over 3 bonds. M and X stay bonded at 2 of them.", "r²SCAN+rVV10": 2.82, "r²SCAN": 2.95, "rev-vdW-DF2": 2.76, "PBE0-D3(BJ)": 2.7}, {"member": "Si–O", "note": "It's over 3 bonds. M and X stay bonded at 1 of them.", "r²SCAN+rVV10": 2.96, "r²SCAN": 3.08, "rev-vdW-DF2": 2.91, "PBE0-D3(BJ)": 2.83}], "agreement": {"margin": 0.1, "all methods": {"on_each_member's_sign": {"agree": 2, "disagree": 0}, "on_each_pair's_order": {"agree": 1, "disagree": 0}}, "r²SCAN against r²SCAN+rVV10": {"on_each_member's_sign": {"agree": 2, "disagree": 0}, "on_each_pair's_order": {"agree": 1, "disagree": 0}, "mean_difference": 0.125, "mean_absolute_difference_as_percent_of_the_mean_size": 4.3, "mean_absolute_difference_in_changes_between_members_as_percent_of_their_mean_size": 7.1}, "rev-vdW-DF2 against r²SCAN+rVV10": {"on_each_member's_sign": {"agree": 2, "disagree": 0}, "on_each_pair's_order": {"agree": 1, "disagree": 0}, "mean_difference": -0.055, "mean_absolute_difference_as_percent_of_the_mean_size": 1.9, "mean_absolute_difference_in_changes_between_members_as_percent_of_their_mean_size": 7.1}, "PBE0-D3(BJ) against r²SCAN+rVV10": {"on_each_member's_sign": {"agree": 2, "disagree": 0}, "on_each_pair's_order": {"agree": 1, "disagree": 0}, "mean_difference": -0.125, "mean_absolute_difference_as_percent_of_the_mean_size": 4.3, "mean_absolute_difference_in_changes_between_members_as_percent_of_their_mean_size": 7.1}}}, {"quantity": "a typical barrier, in eV", "methods_and_checks": ["Plane-wave PAW DFT in VASP 6.6.1, at Γ, in periodic amorphous cells with no surface, which a learned potential quenched or annealed and DFT relaxed. The learned potential PET-MAD searched the bonds, and r²SCAN+rVV10 repeated a few. The other methods are single points at its structures. A molecule H–Y splits across a bond M–X, to give M–Y and X–H. It reacts, with no second one to help it, and energies have no zero-point term. A top is a path's highest saddle, and its barrier counts from the lowest minimum found before it, inside the film. A lowest value is among the few bonds that DFT repeated, and a typical one is a mean over about three near the potential's median. Energies over the free gas include the strain of making room in a cell of fixed volume, which a surface would spare, and which can outweigh the bonds' own energies in a dense film or for a large molecule. At a metal, Y usually ends among several cations, of which M is only one and needn't be the nearest, so a film's different bonds can give much the same products. In a silicate X may have no second Si, so that the reaction there cuts no bridge between two Si. These reactions missed our thin check against measurements: the lowest energies of reaction were about 1.1 eV (530%) too low, the measured ones lay between our lowest and typical ones, and one of three orders was wrong. In small molecules all four functionals put such tops about 0.2 eV (15%) under CCSD(T)'s, so their agreement doesn't bound the error. A typical value is also unsure by about 0.2 eV (11 to 27%), from the choice of bonds. In films with a metal, a harder search moved values by up to 0.4 eV (about half their size), and a large molecule's typical ones by far more."], "members": [{"member": "Si–N", "note": "It's over 3 bonds. M and X stay bonded at 2 of them.", "r²SCAN+rVV10": 2.27, "r²SCAN": 2.28, "rev-vdW-DF2": 2.2, "PBE0-D3(BJ)": 2.24}, {"member": "Si–O", "note": "It's over 3 bonds. M and X stay bonded at 1 of them.", "r²SCAN+rVV10": 2.79, "r²SCAN": 2.79, "rev-vdW-DF2": 2.71, "PBE0-D3(BJ)": 2.73}], "agreement": {"margin": 0.1, "all methods": {"on_each_member's_sign": {"agree": 2, "disagree": 0}, "on_each_pair's_order": {"agree": 1, "disagree": 0}}, "r²SCAN against r²SCAN+rVV10": {"on_each_member's_sign": {"agree": 2, "disagree": 0}, "on_each_pair's_order": {"agree": 1, "disagree": 0}, "mean_difference": 0.005, "mean_absolute_difference_as_percent_of_the_mean_size": 0.2, "mean_absolute_difference_in_changes_between_members_as_percent_of_their_mean_size": 1.9}, "rev-vdW-DF2 against r²SCAN+rVV10": {"on_each_member's_sign": {"agree": 2, "disagree": 0}, "on_each_pair's_order": {"agree": 1, "disagree": 0}, "mean_difference": -0.075, "mean_absolute_difference_as_percent_of_the_mean_size": 3.0, "mean_absolute_difference_in_changes_between_members_as_percent_of_their_mean_size": 1.9}, "PBE0-D3(BJ) against r²SCAN+rVV10": {"on_each_member's_sign": {"agree": 2, "disagree": 0}, "on_each_pair's_order": {"agree": 1, "disagree": 0}, "mean_difference": -0.045, "mean_absolute_difference_as_percent_of_the_mean_size": 1.8, "mean_absolute_difference_in_changes_between_members_as_percent_of_their_mean_size": 5.8}}}, {"quantity": "a typical energy of reaction, in eV", "methods_and_checks": ["Plane-wave PAW DFT in VASP 6.6.1, at Γ, in periodic amorphous cells with no surface, which a learned potential quenched or annealed and DFT relaxed. The learned potential PET-MAD searched the bonds, and r²SCAN+rVV10 repeated a few. The other methods are single points at its structures. A molecule H–Y splits across a bond M–X, to give M–Y and X–H. It reacts, with no second one to help it, and energies have no zero-point term. A top is a path's highest saddle, and its barrier counts from the lowest minimum found before it, inside the film. A lowest value is among the few bonds that DFT repeated, and a typical one is a mean over about three near the potential's median. Energies over the free gas include the strain of making room in a cell of fixed volume, which a surface would spare, and which can outweigh the bonds' own energies in a dense film or for a large molecule. At a metal, Y usually ends among several cations, of which M is only one and needn't be the nearest, so a film's different bonds can give much the same products. In a silicate X may have no second Si, so that the reaction there cuts no bridge between two Si. These reactions missed our thin check against measurements: the lowest energies of reaction were about 1.1 eV (530%) too low, the measured ones lay between our lowest and typical ones, and one of three orders was wrong. In small molecules all four functionals put such tops about 0.2 eV (15%) under CCSD(T)'s, so their agreement doesn't bound the error. A typical value is also unsure by about 0.2 eV (11 to 27%), from the choice of bonds. In films with a metal, a harder search moved values by up to 0.4 eV (about half their size), and a large molecule's typical ones by far more."], "members": [{"member": "Si–N", "note": "It's over 3 bonds. M and X stay bonded at 2 of them.", "r²SCAN+rVV10": 1.85, "r²SCAN": 1.97, "rev-vdW-DF2": 1.82, "PBE0-D3(BJ)": 1.68}, {"member": "Si–O", "note": "It's over 3 bonds. M and X stay bonded at 1 of them.", "r²SCAN+rVV10": 2.08, "r²SCAN": 2.21, "rev-vdW-DF2": 2.03, "PBE0-D3(BJ)": 1.91}], "agreement": {"margin": 0.1, "all methods": {"on_each_member's_sign": {"agree": 2, "disagree": 0}, "on_each_pair's_order": {"agree": 1, "disagree": 0}}, "r²SCAN against r²SCAN+rVV10": {"on_each_member's_sign": {"agree": 2, "disagree": 0}, "on_each_pair's_order": {"agree": 1, "disagree": 0}, "mean_difference": 0.125, "mean_absolute_difference_as_percent_of_the_mean_size": 6.4, "mean_absolute_difference_in_changes_between_members_as_percent_of_their_mean_size": 4.3}, "rev-vdW-DF2 against r²SCAN+rVV10": {"on_each_member's_sign": {"agree": 2, "disagree": 0}, "on_each_pair's_order": {"agree": 1, "disagree": 0}, "mean_difference": -0.04, "mean_absolute_difference_as_percent_of_the_mean_size": 2.0, "mean_absolute_difference_in_changes_between_members_as_percent_of_their_mean_size": 8.7}, "PBE0-D3(BJ) against r²SCAN+rVV10": {"on_each_member's_sign": {"agree": 2, "disagree": 0}, "on_each_pair's_order": {"agree": 1, "disagree": 0}, "mean_difference": -0.17, "mean_absolute_difference_as_percent_of_the_mean_size": 8.7, "mean_absolute_difference_in_changes_between_members_as_percent_of_their_mean_size": 0.0}}}]}